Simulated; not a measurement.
{"formula": "Co2Ge3S3", "space_group": "R-3", "property": "point defect", "of": {"defect": "Co vacancy", "site": ["Co", "18f", 0.0004, 0.4981, 0.7563]}, "method": {"name": "HSE06 supercell at one k-point, with the atoms held where r²SCAN left them after a search in PBEsol, and corrected for its size", "program": "VASP 6.6.1, with our DFT code for the band gap and the permittivities, and pydefect 0.10.1 for the correction", "known_error": "This sort of defect wasn't checked systematically, but donors' levels deeper than 0.1 eV were 0.3 eV from measured ones on average, and anion vacancies' 0.5 eV."}, "notes": ["HSE06 may make the gap of a non-magnetic compound of Co far too wide, as it does pyrite's by over 1 eV, so levels may lie nearer one edge or both than is given."], "caution": "Some of these results are doubtful; see the notes after them.", "structure": {"cell": {"a": 11.304, "c": 13.877}, "sites": [["Co", "6c", 0, 0, 0.2447], ["Co", "18f", 0.0004, 0.4981, 0.7563], ["Ge", "18f", 0.0109, 0.8376, 0.3396], ["Ge", "18f", 0.0602, 0.4557, 0.6057], ["S", "18f", 0.0189, 0.8381, 0.8345], ["S", "18f", 0.0538, 0.4529, 0.1002]], "relaxed_in": "r²SCAN", "starting_structure": "a calculated one from the Materials Project"}, "values": {"host_band_gap_eV": 1.19}, "ground_state": {"method": "r²SCAN", "program": "our DFT code", "energy_above_hull_meV_per_atom": 0, "magnetic_order": "none"}, "notes_on_the_results": {"notes": ["Charges from +3 to −3 were calculated, in a supercell of 64 atoms whose images lie 11.3 Å apart. There, at one mean-value k-point, away from Γ, VASP relaxed 21 defect structures with PBEsol, and then, with r²SCAN, the best at each charge that the defect held. A relaxation stops, often at its first step in the second functional, once it is predicted to gain under 4 meV more in the first or 8 meV in the second, and that gain is counted. One that runs out of steps may have up to 50 meV left. The size correction (after Kumagai and Oba) uses a static permittivity of 22. Of two sites it is on the one that is lowest at a charge of +1, by 0.25 eV in PBEsol. Its other charges were started only there, and on another site its levels may differ.", "VASP then ran HSE06 on five of the defect's structures and on the perfect cell, with the atoms held. Those are the states that were stable in r²SCAN or might become so, and the hybrid hasn't tested any other charge. The valence-band top is the perfect cell's highest level, moved by r²SCAN's step from its k-point to the true top, and the gap of 1.2 eV is HSE06's by our DFT code.", "In a hybrid, at least one of this crystal's defects came out stable throughout the gap with its spin spread over many atoms. So the host's own atoms probably take moments in any cell that has spin, which then lies far too low beside those that were run without it. No charge or level here is settled.", "A charge of −2 or −3 isn't counted, since its last carriers may belong to the host, and stay near the defect only in so small a cell. But it may be a real state of the defect.", "As the Fermi level rises through the gap, the defect's charge seems to go from 0 to −1, then −2, then −3. (0/−1) isn't settled, and came out 0.39 eV above the valence-band top and 0.80 eV below the conduction-band bottom. (−1/−2) isn't settled, and came out 0.74 eV above the valence-band top and 0.45 eV below the conduction-band bottom. (−2/−3) isn't settled, and came out 1.16 eV above the valence-band top and 0.03 eV below the conduction-band bottom. No positive state was found to be stable in the gap (though the crossing (+1/0) lies only 0.05 eV inside the valence band).", "Counting from the valence-band top, the study from r²SCAN's energies, in the same gap, has (0/−1) at 0.29 eV; (−1/−3) at 0.78 eV. Not all of that study's levels are settled.", "At a charge of 0, with one unpaired electron and 48% of the atoms' spin on two Co, its 3 nearest S (at first 2.23 to 2.27 Å away) move about 0.05 Å outwards, and its 3 nearest Ge (at first 2.30 Å away) move by under 0.05 Å on average. At a charge of −1, its 3 nearest S (at first 2.23 to 2.27 Å away) move about 0.1 Å outwards, and its 3 nearest Ge (at first 2.30 Å away) move by up to 0.2 Å inwards. At a charge of −2, with one unpaired electron and 60% of the atoms' spin on three Co, its 3 nearest S (at first 2.23 to 2.27 Å away) move about 0.1 Å outwards, and its 3 nearest Ge (at first 2.30 Å away) move about 0.1 Å inwards. At a charge of −3, its 3 nearest S (at first 2.23 to 2.27 Å away) move about 0.1 Å outwards, and its 3 nearest Ge (at first 2.30 Å away) move about 0.15 Å inwards.", "This method has missed carriers that trap themselves on low-spin Co in its oxides, so it may miss one on Co here, and a level near a band edge may in truth be deeper. That near the conduction-band bottom, and at so high a charge, (−2/−3) may not lie in the gap at all, given the error of the correction for the cell's size.", "The study in r²SCAN has these doubts, which the hybrid hasn't tested. Two or more of the vacancy's holes can bond the anions around it in many ways, and the search began from few of those. In our tests on cations' vacancies a wider one lowered some states by over 1 eV, and changed the stable charges of 25 of 38, mostly by adding a positive one low in the gap. So at the charges that hold that many holes the energy may be too high, and a stable charge or a level may be missing or wrong.", "In r²SCAN another spin lay about as low at a charge of −1. The hybrid wasn't run with that spin, so such a charge may be more stable than it seems here.", "The remaining notes are on the crystal's structure and ground state.", "At its size, the gap in r²SCAN is typically 20 to 40% too narrow, by our tests, and can be under half the real one."]}, "run_times": {"this_property": ["Our DFT code, r²SCAN single point (32 atoms, 3×3×3 k-mesh): 19 s on 4 vCPUs (Intel Xeon 6975P-C).", "Our DFT code, HSE06 single point with band energies (32 atoms, 32 k-points, bands at 1 k-point): 2.2 min on 32 vCPUs (AMD EPYC).", "Our DFT code, HSE06 single point (32 atoms, 32 k-points): 4.6 min on 16 vCPUs (AMD EPYC).", "Our DFT code, r²SCAN single point with band energies (32 atoms, 54 k-points, bands at 4 k-points): 10 s on 16 vCPUs (AMD EPYC).", "Our DFT code, r²SCAN DFPT Γ-point phonons, permittivity and Born charges with their ground state (32 atoms, 54 k-points, further k-points of its own for the field's response): 10 s on one H100 GPU.", "pydefect, finite-size charge corrections, 28 runs: 1 to 3 s each on 4 vCPUs, summing to 57 s.", "Its runs, timed or not, include those on the perfect crystal, and the semilocal search for the defect's structures."]}}